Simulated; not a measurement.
{"formula": "LaAu2Al4", "space_group": "Pnma", "property": "relaxed structure and formation energy", "method": {"name": "r²SCAN", "program": "our DFT code", "known_error": "On alloys and other crystals with few anions or none in our tests, it missed measured formation enthalpies by 0.05 eV per atom and volumes by 1.5% on average. Its competing phases and elements may have used any of our builds. Put on one zero, their energies agreed within 0.13 meV per atom in nine of ten, but about one magnetic run in fifty ended in another state."}, "notes": ["A learned potential took the relaxation's first steps, and DFT finished it. No distortion of lower symmetry was looked for, except any that an order of spins or orbitals brings, so the crystal may be unstable against one.", "The values with spin–orbit coupling rest on a further run, with no atom moved. All the others leave it out. In our tests on six compounds, our DFT code and VASP differed by 0.01 eV per atom on average in the coupling's effect on the formation energy.", "The hull is built from a list of measured and predicted phases of these elements, in the same method. Most of those were relaxed by a learned potential and then loosely by DFT, which in a few left the potential's cell as it was.", "In our tests the cohesive energies of 22 transition metals missed by 0.4 eV per atom on average, and a compound carries its elements' errors in proportion.", "The states at the Fermi level are averaged over about 0.1 eV.", "A label such as Au1 counts that element's sites, in the structure's order.", "The formation energy is relative to double hcp La, fcc Au and fcc Al.", "Our list of phases has no other structure of this formula, so none was compared."], "values": {"formation_energy_eV_per_atom": -0.635, "energy_above_hull_meV_per_atom": 53, "cohesive_energy_eV_per_atom": 4.23, "band_gap_eV": 0.0, "states_at_fermi_level_per_eV_per_atom": 0.24, "unenhanced_sommerfeld_coefficient_mJ_per_K2_per_mol_of_atoms": 0.57, "density_g_per_cm3": 7.98, "volume_Å3_per_atom": 19.06, "magnetic_order": "none", "formation_energy_with_spin_orbit_eV_per_atom": -0.667, "band_gap_with_spin_orbit_eV": 0.0, "states_at_fermi_level_with_spin_orbit_per_eV_per_atom": 0.24, "dimensions_of_bonding": 3, "is_polar": false, "nearest_neighbours_Å": {"Au–Al": 2.6, "La–Al": 3.09}, "neighbours": {"La": "10 Al at 3.09 to 3.48 Å and 6 Au at 3.30 to 3.59 Å", "Au1": "7 Al at 2.60 to 2.71 Å and 3 La (2 at 3.38 and 1 at 3.59 Å)", "Au2": "7 Al at 2.60 to 2.88 Å and 3 La (2 at 3.30 and 1 at 3.52 Å)", "Al1": "4 Au (2 at 2.60 and 2 at 2.77 Å), 7 Al (1 at 2.83 and 6 at 3.18 to 3.36 Å) and 1 La at 3.48 Å", "Al2": "3 Au (2 at 2.63 and 1 at 2.66 Å), 4 Al (1 at 2.74, 1 at 2.84 and 2 at 3.18 Å) and 3 La (2 at 3.11 and 1 at 3.33 Å)", "Al3": "4 Au (1 at 2.64, 2 at 2.67 and 1 at 2.71 Å), 5 Al (1 at 2.74 and 4 at 3.18 Å) and 3 La (2 at 3.22 and 1 at 3.35 Å)", "Al4": "3 Au (2 at 2.60 and 1 at 2.88 Å), 2 Al at 2.83 and 2.84 Å and 3 La (2 at 3.09 and 1 at 3.21 Å)"}, "lowest_mixture_of_other_formulas": [{"formula": "La4Au9Al13", "space_group": "P-6m2", "share_of_atoms": 0.413, "formation_energy_eV_per_atom": -0.749, "structure_is_by_analogy": true}, {"formula": "LaAuAl3", "space_group": "I4mm", "share_of_atoms": 0.397, "formation_energy_eV_per_atom": -0.721, "structure_is_from": "the Materials Project"}, {"formula": "AuAl2", "space_group": "Fm-3m", "share_of_atoms": 0.191, "formation_energy_eV_per_atom": -0.483, "structure_is_from": "the Materials Project"}], "energy_above_that_mixture_meV_per_atom": 53}, "structure": {"cell": {"a": 17.45, "b": 4.423, "c": 6.913}, "sites": [["La", "4c", 0.1379, 0.25, 0.0074], ["Au", "4c", 0.2158, 0.25, 0.5264], ["Au", "4c", 0.4642, 0.25, 0.7518], ["Al", "4c", 0.0681, 0.25, 0.4796], ["Al", "4c", 0.3087, 0.25, 0.2218], ["Al", "4c", 0.316, 0.25, 0.826], ["Al", "4c", 0.4649, 0.25, 0.3352]], "relaxed_in": "r²SCAN", "before_relaxation": {"source": "a calculated one from the Alexandria database", "space_group": "Pnma", "cell": {"a": 17.557, "b": 4.452, "c": 6.929}, "sites": [["La", "4c", 0.1387, 0.25, 0.0074], ["Au", "4c", 0.2164, 0.25, 0.5229], ["Au", "4c", 0.4639, 0.25, 0.7506], ["Al", "4c", 0.0685, 0.25, 0.4808], ["Al", "4c", 0.311, 0.25, 0.219], ["Al", "4c", 0.3157, 0.25, 0.8218], ["Al", "4c", 0.4647, 0.25, 0.3365]]}}, "notes_on_the_results": {"notes": ["No lower state came from starting with parallel spins."]}, "run_times": {"relaxation_and_ground_state": ["The learned potential PET-MAD, first guess at the structure, which DFT may not use (28 atoms): 18 s on 4 vCPUs (AMD EPYC).", "Our DFT code, r²SCAN single point (28 atoms, 16 k-points, spin-polarised): 43 s on 4 vCPUs (Intel Xeon).", "Our DFT code, r²SCAN single point, 4 runs (28 atoms): from 16 s (80 k-points, spin-polarised, light settings) to 49 s (160 k-points) on 16 vCPUs, summing to 1.9 min.", "Our DFT code, r²SCAN relaxation, 2 runs (28 atoms): 64 s (84 k-points, 6 steps) and 78 s (160 k-points, 4 steps) on 16 vCPUs (Intel Xeon).", "Our DFT code, r²SCAN single point with band energies (28 atoms, 100 k-points, bands at 118 k-points): 87 s on 16 vCPUs (Intel Xeon).", "Our DFT code, r²SCAN single point with density of states (28 atoms, 50 k-points, 400-point k-mesh for the density of states): 34 s on 16 vCPUs (Intel Xeon).", "Our DFT code, r²SCAN+SOC single point with density of states (28 atoms, 50 k-points, 400-point k-mesh for the density of states): 3.1 min on 16 vCPUs (Intel Xeon).", "Together these used 2.6 vCPU-hours."]}}